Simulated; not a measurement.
{"guest": "O", "face": "MnP-type RhSi(011)", "about": "O in place of Rh, from the face inwards. That bears on whether it gathers at the face of a growing film of RhSi, or is buried in it. The face was cut from the crystal with a = 5.57, b = 3.11, c = 6.39 Å, with Si outermost.", "method": "Plane-wave PAW DFT in VASP 6.6.1, with its usual datasets at 450 eV. rev-vdW-DF2 made the structures, from the proposals of the learned potential PET-MAD. RPBE, BEEF-vdW and r²SCAN+rVV10 are single points on those, with all lengths scaled to each one's own lattice. The face is an ideal one, in a small cell with no other defect, and energies are electronic unless they say otherwise. The slab is Rh32Si32, 9.8 Å thick with its lowest 20 atoms held, in a cell of 0.79 nm² by 23.6 Å. Its k-mesh is 3×3 for structures and 4×4 shifted for energies, which are extrapolated from a Gaussian smearing of 0.2 eV, and have a dipole correction. The slab's runs have no spin, and each state was tested for a magnet from one start in rev-vdW-DF2. Against rev-vdW-DF2's, lengths are +0.8% in RPBE, +0.5% in BEEF-vdW, -0.5% in r²SCAN+rVV10. The guest is counted from H2O less H2, in the gas, and the atom that it replaces from solid Rh, which needn't be in equilibrium with this compound.", "search": "One Rh atom was replaced in each of 3 of its planes. At each site, PET-MAD relaxed 32 starts up to 1.5 Å off the site, and DFT the lowest one or two that stayed within 2.4 Å of it and left the other atoms on theirs. Any structure in which whole planes of the film had slid was set aside, even if lower, since these values are for the unfaulted film. The guest may be lower between the atoms, on top of the face, or where a neighbour has filled the site, none of which is sought here, and nor is any barrier.", "known_errors": ["Our check against measurements, mostly quoted ones, had only lone atoms in pure metals, with no halogen and only two on a lattice site. It added the interstitials' zero-point energies. For the deepest H's energy against the enthalpy of solution in the bulk, in 14 cases (H), rev-vdW-DF2 was off by a mean 0.11 eV (24% of their mean size), and by 21% in the changes between them, which met our mark. The first figure is 42% in RPBE, 52% in BEEF-vdW and 23% in r²SCAN+rVV10. For the face's state against the deepest, beside the enthalpy of segregation, in 15 cases (C, S, Si and H), rev-vdW-DF2 was off by a mean 0.29 eV (23% of their mean size), and by 56% in the changes between them, which missed our mark. The first figure is 25% in RPBE, 25% in BEEF-vdW and 30% in r²SCAN+rVV10. Those on a lattice site were off by 0.70 eV (50%) and 0.75 eV (79%), against measurements that we had marked beforehand as weak.", "In random samples, the differences between a case's states and tops moved by a mean 0.01 eV (1% of their mean size) and at most 0.10 eV, in 174 cases, with two more k-points each way in rev-vdW-DF2. Lone atoms' formation energies then moved by a mean 0.01 eV (1% of their mean size) and at most 0.14 eV, in 171 cases. The Bader charges' grid wasn't tested.", "Our DFT code, a second code with its own datasets, differed on the energies between states and tops by a mean 0.02 eV (1% of their mean size) and at most 0.14 eV, in 122 cases, and in r²SCAN+rVV10 by a mean 0.02 eV (1% of their mean size) and at most 0.15 eV, in 122 cases. It didn't repeat the formation energies.", "On lattice sites, a larger slab moved those differences in rev-vdW-DF2 by a mean 0.11 eV (13% of their mean size) and at most 0.53 eV, in 18 cases, and the formation energies by a mean 0.09 eV (5% of their mean size) and at most 0.59 eV, in 20 cases.", "Between the atoms, a larger slab moved those differences in rev-vdW-DF2 by a mean 0.08 eV (4% of their mean size) and at most 0.37 eV, in 9 cases, and the formation energies by a mean 0.05 eV (4% of their mean size) and at most 0.20 eV, in 9 cases.", "With three times the starts, on the same potential, 1 of 119 states and 1 of 15 tops were new or over 0.05 eV lower."], "sites": [{"site_under_the_outermost_atoms_Å": 0.5, "the_guest_lies": "beside or over the vacancy, rather than in it", "formation_energy_eV": {"rev-vdW-DF2": 1.26, "RPBE": 1.7, "BEEF-vdW": 1.46, "r²SCAN+rVV10": 1.49, "range": "0.44 eV, 30% of their mean size", "signs": "agree"}, "energy_over_that_at_3.3_Å_eV": {"rev-vdW-DF2": -1.13, "RPBE": -1.24, "BEEF-vdW": -1.19, "r²SCAN+rVV10": -1.16, "range": "0.11 eV, 9% of their mean size", "signs": "agree"}, "in_rev-vdW-DF2": {"move_off_the_site_Å": 1.65, "height_over_the_clean_face's_outermost_atoms_Å": 0.96, "nearest_neighbours_Å": {"Si": [1.72, 1.72]}, "bader_charge_e": -1.55, "largest_move_of_a_film_atom_Å": 1.04, "it_and_its_neighbours_Å": "O 0.00 0.00 0.96; Si -1.39 0.34 0.00; Si 0.68 -1.30 0.06"}}, {"site_under_the_outermost_atoms_Å": 0.8, "the_guest_lies": "beside or over the vacancy, rather than in it", "formation_energy_eV": {"rev-vdW-DF2": 1.58, "RPBE": 2.01, "BEEF-vdW": 1.77, "r²SCAN+rVV10": 1.81, "range": "0.43 eV, 24% of their mean size", "signs": "agree"}, "energy_over_that_at_3.3_Å_eV": {"rev-vdW-DF2": -0.82, "RPBE": -0.93, "BEEF-vdW": -0.89, "r²SCAN+rVV10": -0.84, "range": "0.11 eV, 13% of their mean size", "signs": "agree"}, "in_rev-vdW-DF2": {"move_off_the_site_Å": 1.86, "height_over_the_clean_face's_outermost_atoms_Å": 0.97, "nearest_neighbours_Å": {"Si": [1.72, 1.74]}, "bader_charge_e": -1.54, "largest_move_of_a_film_atom_Å": 1.02, "it_and_its_neighbours_Å": "O 0.00 0.00 0.97; Si -1.47 0.26 0.12; Si 0.62 -1.35 0.07"}}, {"site_under_the_outermost_atoms_Å": 3.3, "the_guest_lies": "beside or over the vacancy, rather than in it", "formation_energy_eV": {"rev-vdW-DF2": 2.4, "RPBE": 2.94, "BEEF-vdW": 2.65, "r²SCAN+rVV10": 2.65, "range": "0.54 eV, 20% of their mean size", "signs": "agree"}, "in_rev-vdW-DF2": {"move_off_the_site_Å": 1.11, "height_over_the_clean_face's_outermost_atoms_Å": -3.76, "nearest_neighbours_Å": {"Si": [1.76, 1.8, 1.8]}, "bader_charge_e": -1.69, "largest_move_of_a_film_atom_Å": 0.17, "it_and_its_neighbours_Å": "O 0.00 0.00 -3.76; Si 0.08 -1.67 -4.29; Si 1.37 0.21 -2.61; Si 0.32 0.98 -5.24"}}], "run_times": ["rev-vdW-DF2 single points on a crystal at several volumes in VASP, 2 runs (1 to 8 atoms): 361 to 872 s each on 16 vCPUs (AMD EPYC).", "RPBE single points on a crystal at several volumes in VASP, 2 runs (1 to 8 atoms): 28 to 295 s each on 16 vCPUs (AMD EPYC, Intel Xeon).", "BEEF-vdW single points on a crystal at several volumes in VASP, 2 runs (1 to 8 atoms): 242 to 846 s each on 16 vCPUs (AMD EPYC, Intel Xeon).", "r²SCAN+rVV10 single points on a crystal at several volumes in VASP, 2 runs (1 to 8 atoms): 82 to 819 s each on 16 vCPUs (AMD EPYC).", "a search with the learned potential PET-MAD, 4 runs (64 atoms): 43 to 90 s each on 16 vCPUs (AMD EPYC, Intel Xeon).", "rev-vdW-DF2 relaxation of a slab in VASP, with the learned potential PET-MAD choosing the steps, 8 runs (64 atoms): 772 to 1,155 s each on 16 vCPUs (AMD EPYC, Intel Xeon).", "rev-vdW-DF2 single point on a slab in VASP, with Bader's charges by critic2, 6 runs (64 atoms): 467 to 1,287 s each on 16 vCPUs (AMD EPYC, Intel Xeon).", "RPBE, BEEF-vdW and r²SCAN+rVV10 single points on a slab in VASP, 4 runs (64 atoms): 2,163 to 4,441 s each on 16 vCPUs (AMD EPYC).", "rev-vdW-DF2 test for spin in VASP, 4 runs (64 atoms): 1,435 to 1,868 s each on 16 vCPUs (AMD EPYC, Intel Xeon).", "rev-vdW-DF2 relaxation of a molecule, and its single points in four functionals, in VASP, 2 runs (2 to 3 atoms): 132 to 209 s each on 16 vCPUs (AMD EPYC)."]}